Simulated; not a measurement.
{"formula": "V5Mo", "space_group": "C2/m", "property": "magnetic ground state among collinear orders", "method": {"name": "r²SCAN", "program": "dft", "known_error": "On metals of V to Ni other than oxides and halides in our tests, it told rightly whether a magnet has a net moment or is an antiferromagnet in 82 of 96, made strong magnets' net moments 14% too large on average, and gave moments to 13 of 22 that have no magnetic order. Its competing phases and elements may have used any of our builds. Put on one zero, their energies agreed within 0.13 meV per atom in nine of ten, but about one magnetic run in fifty ended in another state."}, "notes": ["The moments are spins alone, and a site's is that within a sphere whose radius is about 0.4 of its atom's shortest bond.", "A label such as V2 counts that element's sites, in the structure's order.", "Plain r²SCAN's moments in the antiferromagnetic metals that we tested were about right where the measured ones are large, but 1 to 2 μB too high where those are about 2 μB or less. Plain r²SCAN also gives moments, small or large, to many metals that have no magnetic order."], "caution": "Some of these results are doubtful; see the notes after them.", "values": {"magnetic_order": "antiferromagnetic", "kind_of_order_is_decided_in_this_method": true, "net_moment_μB_per_formula_unit": 0.0, "site_moments_μB": {"V2": [0.78, -0.78], "V3": [0.66, -0.66]}, "list_of_orders": [{"order": "the ground state's order (spins opposed in all of the V2–V2 pairs at 2.61 Å)", "energy_meV_per_magnetic_atom": -1.6}, {"order": "spins opposed in half of the V1–V2 pairs at 2.60 Å, all of the V2–V2 pairs at 2.61 Å and half of the V1–V3 pairs at 2.62 Å (0.3 to 0.7 μB on V)", "energy_meV_per_magnetic_atom": -1.4}, {"order": "spins opposed in all of the V1–V2 pairs at 2.60 Å, none of the V2–V2 pairs at 2.61 Å and all of the V1–V3 pairs at 2.62 Å (0.2 to 0.6 μB on only 4/5 of the V)", "energy_meV_per_magnetic_atom": 0.0}, {"order": "spins opposed in all of the V1–V2 pairs at 2.60 Å, none of the V2–V2 pairs at 2.61 Å and all of the V1–V3 pairs at 2.62 Å (0.2 to 0.5 μB on V)", "energy_meV_per_magnetic_atom": 0}]}, "structure": {"cell": {"a": 9.078, "b": 4.224, "c": 5.341, "beta": 126.08}, "sites": [["V", "2a", 0, 0, 0], ["V", "4i", 0.3316, 0, 0.6764], ["V", "4i", 0.3352, 0, 0.1754], ["Mo", "2c", 0, 0, 0.5]], "relaxed_in": "r²SCAN", "starting_structure": "a calculated one from the Alexandria database"}, "ground_state": {"method": "r²SCAN", "program": "dft", "energy_above_hull_meV_per_atom": 3}, "notes_on_the_results": {"notes": ["By their coarse meshes of k-points, the list's energies can be several meV off.", "Spins are opposed in all of the V2–V2 pairs at 2.63 Å and in all of the V3–V3 pairs at 2.64 Å. The spins form alternating (100) layers, 1.2 to 2.4 Å apart. DFT often gives a metal weak moments that the real one lacks, so this one's may not be real.", "This is the lowest state found from 31 collinear starts. The list's distances and energies, per magnetic atom, are from rougher runs with fewer k-points, on the structure relaxed from parallel spins. With the two compared states relaxed and with the full k-points, this state lies 4.6 meV per magnetic atom below the state that parallel spins led to. Some spins of a parallel start turned over by themselves, so there is no relaxed parallel state to compare with. One of the rougher runs did end with its spins parallel (no moment on V), at +2.2 on the list's scale. The list leaves out further states, from +2.2 up. The atoms that count as magnetic here are 4/5 of the V."]}}